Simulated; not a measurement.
{"formula": "RhSbBr6", "space_group": "C2", "property": "one free layer's structure and bands, and the energy to peel it off the crystal", "method": {"name": "r²SCAN+rVV10, with HSE06 for the gap that is marked so", "program": "dft", "known_error": "In our tests its exfoliation energies lay within the wide scatter of measurements for three crystals and 35% under the one measurement for a fourth, the gaps of 11 monolayers were on average a fifth narrower than tunnelling spectra give on a substrate (which itself narrows them), and the ionisation energies of three dichalcogenides were within 0.15 eV of the usual values on a substrate, so that with the narrow gaps their affinities came out 0.4 to 0.6 eV too large, while wide-gap BN's ionisation energy was 1.5 eV too small. Those tests were all without HSE06."}, "notes": ["Here k is in the reciprocal vectors of the layer's cell.", "The layer's other figures leave out spin–orbit coupling.", "The shortest contact between the crystal's layers is Br–Br.", "The layer was relaxed with about 14 Å of vacuum between its images, keeping its symmetry, and wasn't tested for distortions or unstable vibrations. Its cell is converged to about 0.3% by its stress, with any steps made between relaxations in fixed cells.", "The space group and the ground state are the bulk crystal's, as are the sizes of the errors in the later notes, though their warnings about the method hold for the layer too."], "caution": "Some of these results are doubtful; see the notes after them.", "values": {"exfoliation_energy_meV_per_Å2": 12.7, "exfoliation_energy_meV_per_atom": 62, "layer_band_gap_eV": 1.52, "layer_gap_is_direct": null, "layer_least_direct_gap_eV": 1.54, "layer_least_direct_gap_at": "a point 0.5 of the way from Γ to K", "layer_band_gap_hse06_eV": 2.33, "layer_band_gap_with_spin_orbit_eV": 1.46, "layer_ionisation_energy_eV": 6.33, "layer_electron_affinity_eV": 4.8, "layer_magnetic_order": "none", "layer_thickness_between_outermost_nuclei_Å": 3.0, "layer_strain_when_freed_percent": {"least": 0.0, "greatest": 0.3}, "layer_spacing_in_the_crystal_Å": 6.15, "shortest_contact_between_layers_Å": 3.74}, "structure": {"free_layer": {"layer_group_in_its_standard_setting": "p312", "cell": {"a": 6.715, "b": 6.715, "gamma": 120.0}, "columns": ["element", "x", "y", "height_Å"], "atoms": [["Rh", 0.6667, 0.3333, 0.0], ["Sb", 0.0, 0.0, 0.0], ["Br", 0.3698, 0.0337, -1.498], ["Br", 0.6639, 0.6302, -1.498], ["Br", 0.9663, 0.3361, -1.498], ["Br", 0.3698, 0.3361, 1.498], ["Br", 0.6639, 0.0337, 1.498], ["Br", 0.9663, 0.6302, 1.498]], "relaxed_in": "r²SCAN+rVV10"}, "bulk_crystal": {"cell": {"a": 6.695, "b": 11.628, "c": 6.531, "beta": 109.6}, "sites": [["Rh", "2a", 0, 0, 0], ["Sb", "2a", 0, 0.3328, 0], ["Br", "4c", 0.2252, 1.0026, 0.7632], ["Br", "4c", 0.2312, 0.1476, 0.248], ["Br", "4c", 0.2254, 0.8494, 0.2443]], "relaxed_in": "r²SCAN+rVV10", "starting_structure": "a calculated one from the Open Quantum Materials Database"}}, "ground_state": {"method": "r²SCAN+rVV10", "program": "dft", "energy_above_hull_meV_per_atom": 39, "magnetic_order": "none"}, "notes_on_the_results": {"notes": ["The layer's gap comes out indirect, with its valence top at a point near k = (0.11, 0.06) and its conduction bottom at a point 0.6 of the way from Γ to K, but by under 0.1 eV, too little for the method to settle.", "In HSE06, by the DFT code, at the same positions and without spin–orbit coupling, the layer's gap is 2.33 eV, direct or nearly so. The crystal's gap in HSE06 is 1.84 eV.", "In the DFT code's r²SCAN+rVV10, the layer's gap is 1.46 eV with spin–orbit coupling and 1.52 eV without.", "The remaining notes are on the crystal's structure and ground state.", "In our tests on compounds of Rh, Ir, Pd, Pt or Au with oxygen or a halogen, so narrow a gap in r²SCAN+rVV10 was typically 45 to 65% narrower than HSE06's, which may itself be too wide."]}, "run_times": {"this_property": ["r²SCAN+rVV10 single point, 11 runs (8 atoms): from 20 s to 32 s (both of those: 80 k-points) on 4 vCPUs (Intel Xeon), summing to 4.3 min.", "r²SCAN+rVV10 relaxation in a fixed cell, 4 runs (8 atoms, 16 k-points, cell with vacuum): from 7 s (5 steps) to 8 s (4 steps) on 16 vCPUs, summing to 29 s.", "r²SCAN+rVV10 single point with band energies, 4 runs (8 atoms, 16 k-points, cell with vacuum): from 5 s to 13 s (both of those: bands at 29 k-points) on 16 vCPUs, summing to 35 s.", "HSE06 single point with band energies (8 atoms, 32 k-points, bands at 3 k-points, cell with vacuum): 20 s on 32 vCPUs (AMD EPYC).", "HSE06 single point with band energies (8 atoms, 4×4×4 k-mesh, bands at 2 k-points): 19 s on 16 vCPUs (Intel Xeon).", "r²SCAN+rVV10+SOC single point with band energies (8 atoms, 12 k-points, bands at 14 k-points, cell with vacuum): 14 s on 16 vCPUs (Intel Xeon).", "Together these used 54 vCPU-minutes."]}}